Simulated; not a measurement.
{"formula": "TlAuVCl6", "space_group": "P1", "property": "Bader charges", "method": {"name": "r²SCAN+U+rVV10 (U = 1 eV on V), with Bader's analysis of the density", "program": "our DFT code", "known_error": "In our tests on over 100 crystals, our DFT code's and VASP's mean charges of an element differed by 0.01 e in the median, and by about 0.3 e at most, in perchlorates, where our DFT code's match a calculation with all the electrons."}, "notes": ["Sites are numbered by element in the order of the structure's list, and are given only where an element's atoms differ by 0.05 e or more.", "A Bader charge is not an oxidation state: in a salt it's usually smaller, and in an alloy it also counts how the atoms share the space.", "Our own script averages the atoms' charges, and gives any maximum of the density on a bond between two like atoms of a non-metal or metalloid to those atoms.", "The values leave out spin–orbit coupling.", "The remaining notes are on the crystal's structure and ground state.", "In our tests on five chlorides and bromides, the gap in r²SCAN with a U was up to 1.5 eV too narrow.", "r²SCAN+U+rVV10 can choose the wrong magnetic order, or give one to a crystal that really has none.", "A U can give moments to a compound with one d electron that really has none, as it does the metal SrVO₃, and VO₂, whose ions really pair."], "caution": "The crystal's structure or ground state is in some doubt; see the notes after the results.", "structure": {"cell": {"a": 6.495, "b": 6.685, "c": 6.775, "alpha": 122.1, "beta": 99.35, "gamma": 97.19}, "sites": [["Tl", "1a", 0, 0, 0], ["Au", "1a", 0.0928, 0.277, 0.7688], ["V", "1a", 0.655, 0.5592, 0.2996], ["Cl", "1a", 0.306, 0.6216, 0.1235], ["Cl", "1a", 0.4883, 0.1929, 0.2044], ["Cl", "1a", 0.5533, 0.773, 0.6363], ["Cl", "1a", 0.7001, 0.4263, -0.0642], ["Cl", "1a", 0.8622, 0.9644, 0.4019], ["Cl", "1a", 0.9742, 0.5369, 0.4722]], "relaxed_in": "r²SCAN+U+rVV10 (U = 1 eV on V)", "starting_structure": "a calculated one from the Alexandria database"}, "values": {"mean_charges_e": {"Tl": 0.79, "Au": 0.38, "V": 1.89, "Cl": -0.51}, "charges_of_unlike_sites_e": {"Cl1": -0.47, "Cl2": -0.54, "Cl3": -0.5, "Cl4": -0.49, "Cl5": -0.49, "Cl6": -0.56}, "mean_basin_volumes_Å3": {"Tl": 29.2, "Au": 28.0, "V": 8.6, "Cl": 28.3}}, "ground_state": {"method": "r²SCAN+U+rVV10", "program": "our DFT code", "energy_above_hull_meV_per_atom": 106, "magnetic_order": "ferromagnetic", "kind_of_order_is_decided_in_this_method": false}, "notes_on_the_results": {"notes": ["The remaining notes are on the crystal's structure and ground state.", "The crystal's relaxation moved far from the starting structure.", "The magnetic order is undecided, since the lowest states are too close to rank with confidence.", "The gap depends on the order: in r²SCAN+U+rVV10 and on the same k-points, another state, with opposed spins and no net moment, has a gap that is 0.16 eV wider."]}, "run_times": {"this_property": ["Our DFT code, r²SCAN+U+rVV10 single point with Bader charges (9 atoms, 180 k-points, spin-polarised): 62 s on 16 vCPUs (Intel Xeon)."]}}